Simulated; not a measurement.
{"step": "Pt(CH2CHCH)* → Pt* + CH2CHCH*", "face": "PtSi(011)", "about": "Part of a network of reactions for the thermal atomic layer deposition of PtSi on itself. The slab was cut from the crystal at rev-vdW-DF2's lattice (a = 5.657, b = 3.626, c = 5.967 Å), and is 8.2 Å thick, with its lowest 50% of atoms held and Si outermost. In rev-vdW-DF2 it had the lowest surface energy of 37 endings of 9 low-index faces that aren't polar, each in its smallest cell, at chemical potentials midway between those of the film's equilibria with its two neighbouring solids. In rev-vdW-DF2's tests of this slab with Cl, CO and an adatom, a finer k-mesh than the energies' moved an energy of adsorption by up to 0.02 eV (1.4%), and more held layers by 0.11 eV (9.7%), where the percentages are of those energies' mean size.", "method": "Plane-wave PAW DFT in our DFT code. rev-vdW-DF2 made the structures and vibrations, from starts that learned potentials proposed, and r²SCAN+rVV10, optB88-vdW and RPBE are single points on those structures. optB88-vdW is close kin to rev-vdW-DF2, so their agreement shows little, and RPBE has no dispersion, so it binds large fragments too weakly. A star marks what is adsorbed. Each fragment is alone in its cell on a clean face, where a film that grows is crowded and rough. Energies are electronic, with no zero-point energy unless they say so. The slab is Pt48Si48, with its lowest 48 atoms held, in a cell of 1.58 nm² by 25 Å, with a dipole correction. Its k-mesh is 2×2 shifted for structures and 2×2 shifted for energies, which are extrapolated from a Gaussian smearing of 0.2 eV. Each energy had a search for lower electronic states. rev-vdW-DF2's also tested for a magnet, and the other methods have spin only where it found one. Wavenumbers are with the slab held still, so by the reduced mass the stretch of a bond to one of its atoms is too low, by up to about half where that atom is much the lighter. Reactants and products are each at their lowest found, and apart, from runs that aren't among those timed here. Atoms count as bonded within 1.22 times the sum of their covalent radii plus 0.1 Å, and hollows of different stacking aren't told apart.", "search": "The learned potential PET-MAD began 32 scans, and refined the lowest, which it also tried at 24 other places. Another learned potential climbed from 32 copies of the lowest tops. DFT tried 2 of the lowest paths, and a lower one may exist. Moves between sites and conformers are taken to be faster than the step. One calculator jumped between all these structures, which is the likely cause of any warning on its trajectory's energy.", "known_errors": ["Against 15 barriers of small molecules on Ru, Rh, Ir and NiAl, derived from measurements (three are those of functionals that match molecular beams, one of them RPBE), the mean absolute error was 0.41 eV (46% of the mean size) in rev-vdW-DF2, 0.50 (55%) in r²SCAN+rVV10, 0.35 (39%) in optB88-vdW and 0.16 (18%) in RPBE. On average rev-vdW-DF2 put the 7 from the gas 0.56 eV (77%) too low, the 5 splittings on the surface 0.29 eV (31%) too low and the 3 recombinations 0.28 eV (22%) too high. In rev-vdW-DF2, 29 differences between them of over 0.2 eV (0.87 on average) were 58% off, and 86% had the right sign. So rev-vdW-DF2 missed our pass mark (0.2 eV and 25%, with differences under 50% off and 85% right in sign). RPBE met it. Trends between faces are barely tested. No measured case had a halogen, a precursor or a large ligand, or was on Mo or a silicide.", "In all 26 whole reactions that were checked against tabulated enthalpies (of metal halides, carbonyls and RuO₄), all four methods put the way from the gaseous precursor to the film too far uphill, by a mean 1.6 to 1.9 eV a molecule (47% to 57% of the mean size). Their spread doesn't show this error, and how it's shared among the steps is unknown.", "A random 162 steps were searched again on PET-MAD alone, about three times as hard and from another seed. In rev-vdW-DF2 its top was over 0.1 eV lower (about 14% of a typical barrier) in 24, and that much higher in 11. Only 10 of the lower ones were converged saddles that lead to the products, and those were at most 0.5 eV lower.", "As a test of the program alone, VASP made r²SCAN+rVV10 single points on the same structures for 1099 steps of smaller fragments without spin. Its barriers differed from our DFT code's by a mean 0.004 eV (0.6% of their mean size), and by at most 0.03."], "outcome": "The top is a saddle that was converged on DFT's forces, with a negative curvature along its mode. DFT relaxations from its two sides gave the structures before and after it. Those could stop at 0.05 eV/Å, so either may be a shelf and no true minimum.", "top_above_the_reactants_eV": {"rev-vdW-DF2": 0.22, "r²SCAN+rVV10": 0.2, "optB88-vdW": 0.17, "RPBE": 0.16, "range": "0.06 eV, 32% of their mean size (0.05 eV without RPBE)"}, "reaction_energy_eV": {"rev-vdW-DF2": 0.07, "r²SCAN+rVV10": 0.06, "optB88-vdW": -0.01, "RPBE": -0.09, "range": "0.16 eV, of values near zero (0.08 eV without RPBE)", "signs": "differ, but only by RPBE's"}, "rates": {"about": "By transition-state theory, at kT/h over the highest in free energy of the top and the two sides, with no tunnelling, diffusion or count of equivalent paths. Where two fragments meet, a constant is per site, and is to be multiplied by both coverages. The adsorbate's atoms vibrate harmonically on a rigid slab, with imaginary modes and those under 50 cm⁻¹ raised to that, which understates the entropy of what is loosely bound.", "°C": [200, 300, 400], "forward": {"rev-vdW-DF2_zero_point_change_to_the_top_eV": -0.01, "rev-vdW-DF2_prefactor_over_the_top_at_300_°C_per_s": "8.6e+12", "log10_rate_constant_per_s": {"rev-vdW-DF2": [10.7, 11.1, 11.4], "r²SCAN+rVV10": [10.9, 11.3, 11.6], "optB88-vdW": [11.3, 11.6, 11.8], "RPBE": [11.4, 11.7, 11.9], "range": [0.7, 0.6, 0.5], "range_without_RPBE": [0.6, 0.5, 0.4]}}, "backward": {"rev-vdW-DF2_zero_point_change_to_the_top_eV": -0.02, "rev-vdW-DF2_prefactor_over_the_top_at_300_°C_per_s": "2.9e+12", "log10_rate_constant_per_s": {"rev-vdW-DF2": [11.0, 11.3, 11.5], "r²SCAN+rVV10": [11.1, 11.3, 11.5], "optB88-vdW": [10.7, 11.0, 11.2], "RPBE": [10.0, 10.5, 10.8], "range": [1.1, 0.8, 0.7], "range_without_RPBE": [0.4, 0.3, 0.3]}}}, "in_rev-vdW-DF2": {"apart": {"Pt(CH2CHCH)*": "Pt to 3 Pt and 2 Si; C to 1 Si (×2)", "Pt*": "Pt to 4 Pt and 2 Si", "CH2CHCH*": "C to 1 Si (×2)"}, "along_the_path": {"before": {"eV_against_the_top_on_the_structures_mesh": -0.23, "parting_Pt1–C2_Å": 2.26, "bonded": "Pt to 3 Pt and 2 Si; C to 1 Si (×2)"}, "top": {"eV_against_the_top_on_the_structures_mesh": 0.0, "parting_Pt1–C2_Å": 2.88, "bonded": "Pt to 4 Pt and 2 Si; C to 1 Si (×2)"}, "after": {"eV_against_the_top_on_the_structures_mesh": -0.22, "parting_Pt1–C2_Å": 4.12, "bonded": "Pt to 4 Pt and 2 Si; C to 1 Si (×2)"}}, "at_the_top": {"bonds_to_the_slab_Å": {"Pt1–Si(s)": [2.31, 2.48], "Pt1–Pt(s)": [2.82, 2.86, 2.91, 3.1], "C2–Si(s)": [1.88], "C6–Si(s)": [1.91]}, "own_bonds_Å": {"C2–H3": 1.1, "C2–C4": 1.37, "C4–H5": 1.1, "C4–C6": 1.51, "C6–H7": 1.1, "C6–H8": 1.11}, "bader_charge_e": -1.9, "bader_charges_e": {"Pt1": -0.66, "C2": -0.73, "H3": 0.05, "C4": -0.02, "H5": 0.04, "C6": -0.65, "H7": 0.04, "H8": 0.04}, "work_function_eV": {"clean": 5.07, "with_it": 4.67}, "d_band_centre_of_the_bonded_atoms_when_clean_eV": -3.4, "largest_move_of_a_slab_atom_Å": 0.25, "wavenumbers_cm-1": "63i 66 95 106 121 199 321 431 537 580 667 717 898 923 1094 1129 1215 1317 1348 1483 2897 2946 2996 3023", "structure_Å": "Pt1 0.00 0.00 0.58; C2 2.13 -1.59 1.69; H3 2.54 -0.79 2.33; C4 1.10 -2.31 2.23; H5 0.76 -2.00 3.22; C6 0.40 -3.56 1.75; H7 -0.68 -3.46 1.97; H8 0.74 -4.41 2.38; Si(s) -0.11 0.20 -1.89; Pt(s) 0.78 -2.01 -1.37; Pt(s) 0.16 2.53 -1.19; Pt(s) 2.27 0.48 -1.02; Pt(s) -2.14 -1.06 -0.99; Si(s) -1.87 1.27 0.14; Si(s) 2.87 -1.72 -0.03; Si(s) 0.58 -4.14 -0.06"}}, "run_times": ["a search for a fragment's poses with the learned potential PET-MAD (104 atoms): 935 s on 16 vCPUs (Intel Xeon).", "a search for a step's saddles with the learned potential PET-MAD (104 atoms): 1,299 s on 16 vCPUs (AMD EPYC).", "rev-vdW-DF2 search for a saddle and its ends in our DFT code, with the learned potential PET-MAD choosing the steps (104 atoms): 782 s on 16 vCPUs (AMD EPYC).", "rev-vdW-DF2 relaxation of a slab in our DFT code (96 atoms): 43 s on 16 vCPUs (AMD EPYC).", "rev-vdW-DF2 single point on a slab in our DFT code, with a search for lower electronic states, 3 runs (96 to 104 atoms): 25 to 353 s each on 16 vCPUs (AMD EPYC).", "r²SCAN+rVV10 single point on a slab in our DFT code, with a search for lower electronic states, 2 runs (96 to 104 atoms): 137 to 244 s each on 16 vCPUs (AMD EPYC, Intel Xeon).", "optB88-vdW single point on a slab in our DFT code, with a search for lower electronic states, 2 runs (96 to 104 atoms): 42 to 51 s each on 16 vCPUs (AMD EPYC).", "RPBE single point on a slab in our DFT code, with a search for lower electronic states, 2 runs (96 to 104 atoms): 25 to 49 s each on 16 vCPUs (AMD EPYC, Intel Xeon).", "searches for saddles and their ends with a learned potential, and not DFT (104 atoms): 11 s on one shared H100.", "rev-vdW-DF2 force constants of an adsorbate by finite differences in our DFT code, 2 runs (104 atoms): 525 to 1,041 s each on 16 vCPUs (AMD EPYC, Intel Xeon)."]}